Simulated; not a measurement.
{"formula": "Pb2Cu3O2(NO3)2(SeO3)2", "space_group": "Cmc2_1", "property": "orbital make-up of the electronic states", "method": {"name": "r²SCAN+U+rVV10 (U = 3 eV on Cu), with Löwdin's projections of the states", "program": "our DFT code", "known_error": "In our tests on eleven compounds of Cr to Ni, VASP's U, which acts on other orbitals than our DFT code's, gave the d states 1 to 9 points more of the valence edge, in one made the lowest empty state another band's, and moved the d states' centre up by up to 0.4 eV and the anion's p down by up to 0.6 in the five where those were compared, while another choice of orbitals often changes a share by 10 to 60% of itself."}, "notes": ["Our DFT code projects the states on free atoms' orbitals, made orthogonal by Löwdin's method, and our own script averages over energy, so counts and shares are approximate.", "A shell's centre is the mean energy of the middle 80% of its filled states, over all its element's atoms, and its marks are the means around their 10% and 90% points. Its count includes its share of the bonds, so a formally empty shell has one too.", "What a shell has below the lowest energy that is counted, as in the 2s bands of N, O and F, is left out, so its count can be short.", "Energies are from the valence-band top, and states are counted down to −12 eV, or −17 for Pb 6s. A shell may have gaps between its marks, so its centre is a mean and needn't be a level. Weight in a distant band can pull a mark far out, and the centre too.", "The U lowers the filled states of the shell that it acts on and raises the empty ones, so these figures depend on its size.", "The shares of the highest filled and the lowest empty state are means over any states that are degenerate with them. Those within 0.3 eV can differ, since a flatter band nearby can outweigh that state.", "The rest of the states lies in shells that aren't named, such as most elements' outer s, or in no orbital, as between the atoms. Most metals' empty p shells aren't projected on, so their neighbours' counts and shares take in part of that weight.", "These states are calculated without spin–orbit coupling, which would split Pb 6p and Se 4p.", "The remaining notes are on the crystal's structure and ground state.", "In our tests on ten oxides and oxychlorides of divalent Cu, the gap in r²SCAN with a U missed measured ones by 0.4 eV on average, and was from 1.0 too narrow to 0.4 too wide.", "r²SCAN+U+rVV10 can choose the wrong magnetic order, or give one to a crystal that really has none.", "Where Cu is beyond divalent, the gap and the moments can be false: r²SCAN with a U gave both to LaCuO₃, whose films are paramagnetic metals (Wang et al., arXiv:2504.07369, 2025)."], "caution": "The crystal's structure or ground state is in some doubt; see the notes after the results.", "structure": {"cell": {"a": 5.62, "b": 12.385, "c": 19.278}, "sites": [["Pb", "4a", 0, 0.0318, 0], ["Pb", "4a", 0, 0.2672, 0.1961], ["Cu", "4a", 0, 0.1169, 0.3484], ["Cu", "8b", 0.2499, 0.3667, 0.3489], ["N", "4a", 0, 0.3559, 0.6446], ["N", "4a", 0, 0.4044, 0.0471], ["Se", "4a", 0, 0.0334, 0.7115], ["Se", "4a", 0, 0.2663, 0.486], ["O", "4a", 0, 0.035, 0.8765], ["O", "4a", 0, 0.0896, 0.251], ["O", "4a", 0, 0.1437, 0.4458], ["O", "4a", 0, 0.2689, 0.3218], ["O", "4a", 0, 0.2865, 0.6925], ["O", "4a", 0, 0.467, 0.9961], ["O", "8b", 0.1935, 0.3733, 0.0729], ["O", "8b", 0.1934, 0.3894, 0.6207], ["O", "8b", 0.2369, 0.0928, 0.7513], ["O", "8b", 0.2366, 0.3267, 0.4466]], "relaxed_in": "r²SCAN+U+rVV10 (U = 3 eV on Cu)", "starting_structure": "a calculated one from the Materials Project"}, "values": {"filled_shells": {"Pb 6s": {"electrons_per_atom": 1.9, "centre_eV": -5.14, "lower_mark_eV": -7.8, "upper_mark_eV": -0.6}, "Pb 6p": {"electrons_per_atom": 0.9, "centre_eV": -3.77, "lower_mark_eV": -8.8, "upper_mark_eV": -0.8}, "Cu 3d": {"electrons_per_atom": 9.2, "centre_eV": -3.59, "lower_mark_eV": -5.5, "upper_mark_eV": -1.8}, "N 2p": {"electrons_per_atom": 1.8, "centre_eV": -8.31, "lower_mark_eV": -8.6, "upper_mark_eV": -7.8}, "Se 4p": {"electrons_per_atom": 2.1, "centre_eV": -5.3, "lower_mark_eV": -7.7, "upper_mark_eV": -2.0}, "O 2p": {"electrons_per_atom": 4.8, "centre_eV": -3.43, "lower_mark_eV": -8.1, "upper_mark_eV": -0.9}}, "shares_within_0.3_eV_of_the_valence_band_top_percent": {"O 2p": 65, "Cu 3d": 21, "Se 4p": 5, "Pb 6p": 1, "Pb 6s": 1, "the rest": 7}, "shares_within_0.3_eV_of_the_conduction_band_bottom_percent": {"Cu 3d": 59, "O 2p": 26, "Se 4p": 4, "Pb 6p": 2, "the rest": 9}, "shares_of_the_highest_filled_state_percent": {"O 2p": 65, "Cu 3d": 20, "Se 4p": 6, "Pb 6p": 1, "Pb 6s": 1, "the rest": 7}, "shares_of_the_lowest_empty_state_percent": {"Cu 3d": 65, "O 2p": 19, "Pb 6p": 3, "the rest": 12}, "other_spins_edge_below_the_valence_band_top_eV": 0.28, "other_spins_edge_above_the_conduction_band_bottom_eV": 1.41, "top_and_bottom_have_opposite_spins": true}, "ground_state": {"method": "r²SCAN+U+rVV10", "program": "our DFT code", "energy_above_hull_meV_per_atom": 19, "magnetic_order": "ferromagnetic", "kind_of_order_is_decided_in_this_method": false}, "notes_on_the_results": {"notes": ["The remaining notes are on the crystal's structure and ground state.", "The magnetic order is undecided, since the lowest states are too close to rank with confidence.", "The electrons with a U may settle in several states, and this is the lowest that a search found in this cell."]}, "run_times": {"this_property": ["Our DFT code, r²SCAN+U+rVV10 single point with density of states (46 atoms, 75 k-points, 363-point k-mesh for the density of states, spin-polarised): 21 min on 16 vCPUs (AMD EPYC)."]}}